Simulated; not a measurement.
{"formula": "C12H9Cl2CuN3S", "space_group": "Cc", "property": "magnetic ground state among collinear orders", "method": {"name": "r²SCAN+rVV10", "program": "dft", "known_error": "On insulators without a U in our tests, it told rightly whether a magnet has a net moment or is an antiferromagnet in 124 of 135, missed measured ordered moments by 0.4 μB on average, and gave an order to 9 of 22 that really have none. Its competing phases and elements may have used any of our builds. Put on one zero, their energies agreed within 0.13 meV per atom in nine of ten, but about one magnetic run in fifty ended in another state."}, "notes": ["The moments are spins alone, and a site's is that within a sphere whose radius is about 0.4 of its atom's shortest bond.", "A label such as N1 counts that element's sites, in the structure's order.", "r²SCAN binds monovalent Cu in halides too weakly against divalent Cu and the metal, by 0.3 to 0.5 eV for each Cu atom in our tests against measurement. So it makes the real CuCl, CuBr and CuI unstable, and halides with less Cu too stable.", "Without a U, the gap in r²SCAN+rVV10 of a compound with moments on an open d shell can be several times too narrow."], "caution": "Some of these results are doubtful; see the notes after them.", "structure": {"cell": {"a": 8.982, "b": 22.102, "c": 6.896, "beta": 116.38}, "sites": [["Cu", "4a", -0.0004, 0.0826, -0.0081], ["C", "4a", 0.0203, 0.4204, 0.7678], ["C", "4a", 0.0708, 0.3611, 0.7638], ["C", "4a", 0.1019, 0.1721, 0.5186], ["C", "4a", 0.1574, 0.1142, 0.596], ["C", "4a", 0.2159, 0.2169, 0.535], ["C", "4a", 0.2808, 0.0076, 0.183], ["C", "4a", 0.2865, 0.1694, 0.1168], ["C", "4a", 0.3262, 0.1003, 0.6781], ["C", "4a", 0.352, 0.0683, 0.1942], ["C", "4a", 0.3837, 0.2029, 0.619], ["C", "4a", 0.4394, 0.1444, 0.6876], ["C", "4a", 0.4531, 0.1844, 0.1888], ["N", "4a", 0.1191, 0.0053, 0.1059], ["N", "4a", 0.2371, 0.1128, 0.1191], ["N", "4a", 0.3821, 0.0411, 0.745], ["H", "4a", 0.0701, 0.3669, 0.2493], ["H", "4a", 0.1124, 0.4562, 0.8253], ["H", "4a", 0.1744, 0.2624, 0.479], ["H", "4a", 0.2015, 0.3516, 0.8187], ["H", "4a", 0.1889, 0.2031, 0.0536], ["H", "4a", 0.471, 0.2375, 0.6253], ["H", "4a", 0.4868, 0.2313, 0.1861], ["H", "4a", 0.4704, 0.3178, 0.951], ["H", "4a", 0.5082, 0.0354, 0.8144], ["S", "4a", 0.0169, 0.0598, 0.605], ["Cl", "4a", 0.2767, 0.4506, 0.5305], ["Cl", "4a", 0.3778, 0.3327, 0.3175]], "relaxed_in": "r²SCAN+rVV10", "starting_structure": "a measured one from the Crystallography Open Database"}, "values": {"magnetic_order": "ferromagnetic", "kind_of_order_is_decided_in_this_method": false, "net_moment_μB_per_formula_unit": 1.0, "magnetisation_T": 0.038, "site_moments_μB": {"Cu": 0.58, "N1": 0.06, "N2": 0.04, "Cl1": 0.08, "Cl2": 0.08}, "list_of_orders": [{"order": "spins opposed in none of the Cu–Cu pairs at 5.02 Å and all at 8.55 Å", "energy_meV_per_magnetic_atom": -0.1}, {"order": "parallel spins", "energy_meV_per_magnetic_atom": 0}, {"order": "spins opposed in none of the Cu–Cu pairs at 5.02 Å and half at 8.55 Å", "energy_meV_per_magnetic_atom": 0.1}, {"order": "spins opposed in half of the Cu–Cu pairs at 5.02 Å and half at 8.55 Å", "energy_meV_per_magnetic_atom": 0.4}, {"order": "spins opposed in all of the Cu–Cu pairs at 5.02 Å and all at 8.55 Å", "energy_meV_per_magnetic_atom": 0.7}]}, "ground_state": {"method": "r²SCAN+rVV10", "program": "dft", "energy_above_hull_meV_per_atom": 274}, "notes_on_the_results": {"notes": ["By their coarse meshes of k-points, the list's energies can be several meV off.", "The lowest orders that were compared lie within 1 meV per magnetic atom of each other, so in this method the crystal would order only below about 10 K, if at all, unless other pairs of spins couple more strongly.", "The magnetic order is undecided, since the lowest states are too close to rank with confidence. One of them has opposed spins and no net moment, and the values are for another.", "No state is clearly lower than this one, of those found from ten collinear starts. The list's distances and energies, per Cu, are from rougher runs with fewer k-points, on the structure relaxed from parallel spins. With the full k-points, and relaxed only where that promised a gain, the best other state lies 0.1 meV per Cu lower. That is so slight that parallel spins are shown by convention. In the rougher runs, an opposed order at +0.8 meV per Cu has a gap in r²SCAN+rVV10 that is 0.10 eV wider than parallel spins'. The list leaves out further states, from +0.6 up."]}}